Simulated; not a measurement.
{"formula": "CuTiF6", "space_group": "P-1", "property": "altermagnetism and spin splitting", "method": {"name": "r²SCAN+U (U = 3 eV on Cu and 1.4 eV on Ti)", "program": "dft", "known_error": "Its classing of a given order agreed with a second analysis for all 137 antiferromagnets in our tests, so it is as sure as the calculated order and structure."}, "notes": ["The remaining notes are on the crystal's structure and ground state.", "In our tests on five chlorides and bromides, the gap in r²SCAN with a U was up to 1.5 eV too narrow. We have tested no fluoride, whose gap may be several eV too narrow.", "r²SCAN+U can choose the wrong magnetic order, or give one to a crystal that really has none."], "structure": {"cell": {"a": 5.006, "b": 5.098, "c": 5.302, "alpha": 62.53, "beta": 89.9, "gamma": 61.62}, "sites": [["Cu", "1a", 0, 0, 0], ["Ti", "1f", 0.5, 0, 0.5], ["F", "2i", 0.1439, 0.1121, 0.2507], ["F", "2i", 0.2498, 0.119, 0.7427], ["F", "2i", 0.3959, 0.4553, 0.2712]], "relaxed_in": "r²SCAN+U (U = 3 eV on Cu and 1.4 eV on Ti)", "starting_structure": "a calculated one from the Materials Project"}, "values": {"is_altermagnet": false, "largest_spin_moment_within_a_sphere_μB": 0.83}, "ground_state": {"method": "r²SCAN+U", "program": "dft", "energy_above_hull_meV_per_atom": 0, "magnetic_order": "antiferromagnetic"}, "notes_on_the_results": {"notes": ["In the calculated order, spins are opposed in all of the Cu–Cu pairs at 5.01 Å and in all at 5.10 Å. The real crystal's pattern can be another.", "It isn't an altermagnet, since a translation takes one spin's atoms to the other's, which makes the two spins' bands the same at every k-point. None of the orders that were searched is one."]}}